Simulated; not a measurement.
{"formula": "SrTiF6·2H2O", "space_group": "P2_1/c", "property": "spin–orbit splittings at the band edges", "method": {"name": "r²SCAN with spin–orbit coupling", "program": "dft", "known_error": "In our tests on 11 semiconductors with no atom heavier than tellurium, r²SCAN's split-off energies were typically 5% under the measured ones (in Carrier and Wei, arXiv:cond-mat/0403409), while its gaps are usually too narrow, and its spin splittings have had only one test against measurement (Sakano et al., arXiv:1205.3005)."}, "notes": ["The bands, and so the gap, were made self-consistent with spin–orbit coupling, with no atom moved.", "The crystal has an inversion, which with time reversal keeps every level twofold, so no band's spins are split.", "Coordinates of k are in the reciprocal axes of the conventional cell.", "The remaining notes are on the crystal's structure and ground state.", "In a wide-gap oxide of Ti, V, Nb, Ta, Mo or W, the gap in r²SCAN is typically 0 to 15% below the measured edge of absorption, by our tests."], "values": {"r²SCAN_gap_without_the_coupling_eV": 4.79, "r²SCAN_gap_with_the_coupling_eV": 4.78, "valence_top_at": "near k = (0.5, 0.33, 0)", "conduction_bottom_at": "Γ", "valence_spin_splitting_meV": 0, "valence_spin_splitting_coefficient_α_eV_Å": 0, "conduction_spin_splitting_meV": 0, "conduction_spin_splitting_coefficient_α_eV_Å": 0}, "structure": {"cell": {"a": 5.995, "b": 9.722, "c": 11.748, "beta": 110.55}, "sites": [["Sr", "4e", 0.2247, 0.1821, 0.0496], ["Ti", "4e", 0.1368, 0.5361, 0.23], ["O", "4e", 0.2047, 0.5852, 0.5906], ["O", "4e", 0.4411, 0.7003, 0.0127], ["H", "4e", 0.226, 0.6018, 0.6753], ["H", "4e", 0.3115, 0.6493, 0.571], ["H", "4e", 0.3245, 0.6509, 0.9456], ["H", "4e", 0.4737, 0.642, 0.0832], ["F", "4e", 0.002, 0.6555, 0.3137], ["F", "4e", 0.0084, 0.6385, 0.0886], ["F", "4e", 0.1443, 0.5673, 0.8131], ["F", "4e", 0.2741, 0.0585, 0.8776], ["F", "4e", 0.2767, 0.0898, 0.6565], ["F", "4e", 0.4128, 0.6474, 0.2689]], "relaxed_in": "r²SCAN", "starting_structure": "a calculated one from the Materials Project"}, "ground_state": {"method": "r²SCAN", "program": "dft", "energy_above_hull_meV_per_atom": 0, "magnetic_order": "none"}, "notes_on_the_results": {"notes": ["Without the coupling, neither edge is a threefold level that lies clear of the other bands, so no split-off energy is given."]}, "run_times": {"this_property": ["r²SCAN+SOC single point with band energies (56 atoms, 16 k-points, with a search for the band edges over many further k-points): 49 s on 16 vCPUs (AMD EPYC)."]}}